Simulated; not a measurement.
{"formula": "Sc2Te3", "space_group": "Fddd", "property": "a calculation that gave no result", "of": {"calculation": "a search for hops in a learned potential", "settings": {"ion": "Te", "by": "interstitial"}}, "method": {"name": "a search for hops in a learned potential, for the crystal as relaxed in r²SCAN+rVV10", "program": "UPET 0.3.1, and the DFT code"}, "notes": ["The remaining notes are on the crystal's structure and ground state.", "With spin–orbit coupling a gap in r²SCAN+rVV10 is usually too narrow, so it needn't be nearer the real one than the gap without."], "caution": "The crystal's structure or ground state is in some doubt; see the notes after the results.", "structure": {"origin_choice": 2, "cell": {"a": 8.255, "b": 11.661, "c": 24.681}, "sites": [["Sc", "16g", 0.125, 0.125, 0.0428], ["Sc", "16g", 0.125, 0.125, 0.3746], ["Te", "16e", 0.378, 0.125, 0.125], ["Te", "32h", 0.1247, 0.3749, 0.5419]], "relaxed_in": "r²SCAN+rVV10", "starting_structure": "a measured one from the Crystallography Open Database"}, "ground_state": {"method": "r²SCAN+rVV10", "program": "dft", "energy_above_hull_meV_per_atom": 0, "magnetic_order": "none"}, "notes_on_the_results": {"notes": ["No barrier is given for interstitial Te, since the learned potential PET-MAD lets the extra Te bond to another, as a neutral atom would and an ion wouldn't, so it may have missed the ion's own hops. So DFT had no sound path to calculate. The search ran in the learned potential PET-MAD, in a supercell of 60 atoms that repeats every 11.7 Å, with the crystal's lattice held. The interstitial and its saddles were then relaxed again in a cell of 240 atoms (21.0 Å), whose energies are given. The potential has no notion of charge. The interstitial can rest in several forms. Form A is a pair of Te atoms 2.73 Å apart that share one Te2 site. Form B, which is as low, is a pair of Te atoms 2.72 Å apart that share one Te1 site. Form C, which is 0.39 eV higher, is at (0.17, 0.11, 0.48), with 2 Sc at 2.80 to 3.05 Å and 2 Te at 2.68 to 2.96 Å. Form D, which is 0.48 eV higher, is a pair of Te atoms 2.68 Å apart that share one Te2 site. Energies are counted from the interstitial's lowest form. The interstitial's lowest hops are one from form A to form C, in which 2 atoms move together, by 1.45 and 0.90 Å, with its saddle at 0.47 eV; one from form C to form C, of 0.85 Å in the ab plane, at 0.49 eV; one from form A to form C, in which 2 atoms move together, by 2.40 and 1.47 Å, at 0.53 eV; one from form A to form A, in which 3 atoms move, but not in step, by 1.98, 1.47 and 1.45 Å, at 0.54 eV; one from form C to form C, in which 2 atoms move together, by 3.14 and 1.78 Å, at 0.54 eV. Of 40 candidate hops, 14 were followed to a saddle. As the potential relaxes them, without DFT, the hops that it followed to a saddle cross the crystal along ⟨110⟩ at 0.53 eV. That figure doesn't count as a value. Every barrier, place, length and energy here, but the perfect crystal's, comes from structures that the learned potential relaxed and DFT didn't. In the supercell the potential has 0.54 eV for the saddle that limits its own easiest path, and on the same structures, with no atom moved, a second potential, PET-OMat, has 0.60 eV.", "The remaining notes are on the crystal's structure and ground state.", "In r²SCAN+rVV10, a gap as narrow as this crystal's is often half the real one, or less."]}, "run_times": {"this_calculation": ["The learned potential PET-MAD, relaxations and nudged elastic bands for an interstitial's hops, then single points of the smaller cell in PET-OMat (61 atoms, at least 14 paths, minima and saddles relaxed again with 241 atoms): 24 min on 16 vCPUs (AMD EPYC)."]}}